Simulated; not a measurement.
{"material": "Si₀.₃₄₃₇₅Ge₀.₆₅₆₂₅/Si₀.₁₈₇₅Ge₀.₈₁₂₅ on Ge(001)", "family": "junctions of silicon, germanium and tin", "design": {"substrate": "Ge", "face": "001", "first": "Si0.34375Ge0.65625", "second": "Si0.1875Ge0.8125"}, "junction": "Si₀.₃₄₃₇₅Ge₀.₆₅₆₂₅/Si₀.₁₈₇₅Ge₀.₈₁₂₅ on Ge(001)", "substrate": "Ge", "face": "001", "method": "VASP. Each layer is strained to the substrate's lattice and relaxed in r²SCAN+rVV10. Its band edges are HSE06's, plus the shift that spin–orbit coupling gives the valence edge in r²SCAN. A superlattice of the two, relaxed in r²SCAN, lines them up. An alloy's conduction edge is the centre of its lowest unfolded valley. Its valence edge comes from the centre of its cell's three top levels, split again by the standard three-band formula, with its parents' calculated splitting under this strain and the cell's own strength of spin–orbit coupling.", "check_against_measurements": {"summary": "Against 19 measured junctions on (001), the barrier for holes missed by 0.10 eV on average, which passed narrowly. Most were measured by only one laboratory each, 17 have pure silicon as one side, and only three differ in tin, by up to 10%. The four barriers for electrons all join silicon to alloys with at most 35% germanium, so those in germanium-rich or tin alloys are unchecked, as are junctions of germanium with its tin alloys, the (110) face and the gaps.", "properties": {"barrier for holes": {"bar": "met", "least_change_taken_as_resolved": "0.2 eV"}, "barrier for electrons": {"bar": "missed, with only four measured junctions against the six needed, though those were 0.05 eV off on average", "least_change_taken_as_resolved": "0.2 eV"}}}, "limits": "The atoms are at rest and the interfaces abrupt. Each layer is taken as coherent and uniform, whether or not it could be grown so. This method's gaps are mostly too small, by up to about 0.3 eV in cubic III–V compounds, 0.5 in cubic II–VI ones and 0.9 in ZnO, so it can close a narrow gap that is really open. Against the centre of the top levels in cells of 256 atoms, in r²SCAN without spin–orbit coupling, an alloy's valence edge was mostly within 0.04 eV, but up to 0.12 too low in alloys of very unlike anions, whose highest, partly localised level lay up to 0.18 above it. The small cell also mixes the valleys, so the conduction edge can lie 0.3 eV above the cell's lowest level, and is then uncertain by about 0.1.", "definition": "A barrier is the step in energy that a carrier meets in passing from the first layer into the second, as the mean of the superlattice's two interfaces. For electrons it is the second layer's conduction edge less the first's, and for holes the first layer's valence edge less the second's.", "barriers_eV": {"HSE06": {"electrons": 0.171, "holes": -0.062}, "HSE06 with spin–orbit coupling": {"electrons": 0.171, "holes": -0.084}}, "alignment_as_calculated": "of type II, with electrons in the first layer and holes in the second, whose edges lie 0.65 eV apart, though its smaller barrier is near enough to zero for the method's error to change the type", "first_layer": {"material": "Si0.34375Ge0.65625", "cell": "one special quasirandom structure of 32 atoms", "unstrained_a_by_Vegards_law_A": 5.575, "mean_strain_in_plane_percent": 1.35, "strain_along_growth_axis_percent": -1.18, "mean_tensile_stress_in_plane_GPa": 2.2, "mean_bond_lengths_A": {"Ge–Ge": 2.452, "Si–Ge": 2.415, "Si–Si": 2.376}, "band_gap_eV": {"HSE06": 0.772, "HSE06 with spin–orbit coupling": 0.737}, "HSE06_valleys_above_conduction_edge_eV": {"Δ": [0.27, 0.26, 0.0], "X": [0.38, 0.38, 0.14], "L": [0.29, 0.27, 0.27, 0.29], "Γ": [0.93]}, "splitting_of_top_two_valence_bands_from_its_parents_under_this_strain_eV": 0.14, "small_cells_own_highest_level_above_the_valence_edge_eV": -0.0, "structure_before_relaxing": {"cell_A": [[7.99, 0.0, 0.0], [0.0, 7.99, 0.0], [0.0, 0.0, 11.011]], "symbols": ["Ge", "Ge", "Ge", "Si", "Si", "Ge", "Ge", "Ge", "Ge", "Ge", "Si", "Ge", "Si", "Si", "Si", "Ge", "Ge", "Ge", "Ge", "Ge", "Si", "Si", "Ge", "Ge", "Ge", "Si", "Si", "Ge", "Ge", "Ge", "Si", "Ge"], "positions_A": [[0.0, 0.0, 0.688], [1.998, 0.0, 2.065], [1.998, 1.998, 3.441], [0.0, 1.998, 4.817], [0.0, 0.0, 6.194], [1.998, 0.0, 7.57], [1.998, 1.998, 8.946], [0.0, 1.998, 10.323], [0.0, 3.995, 0.688], [1.998, 3.995, 2.065], [1.998, 5.993, 3.441], [0.0, 5.993, 4.817], [0.0, 3.995, 6.194], [1.998, 3.995, 7.57], [1.998, 5.993, 8.946], [0.0, 5.993, 10.323], [3.995, 0.0, 0.688], [5.993, 0.0, 2.065], [5.993, 1.998, 3.441], [3.995, 1.998, 4.817], [3.995, 0.0, 6.194], [5.993, 0.0, 7.57], [5.993, 1.998, 8.946], [3.995, 1.998, 10.323], [3.995, 3.995, 0.688], [5.993, 3.995, 2.065], [5.993, 5.993, 3.441], [3.995, 5.993, 4.817], [3.995, 3.995, 6.194], [5.993, 3.995, 7.57], [5.993, 5.993, 8.946], [3.995, 5.993, 10.323]]}, "structure_after_relaxing": {"cell_A": [[7.99, 0.0, 0.0], [0.0, 7.99, 0.0], [0.0, 0.0, 11.018]], "symbols": ["Ge", "Ge", "Ge", "Si", "Si", "Ge", "Ge", "Ge", "Ge", "Ge", "Si", "Ge", "Si", "Si", "Si", "Ge", "Ge", "Ge", "Ge", "Ge", "Si", "Si", "Ge", "Ge", "Ge", "Si", "Si", "Ge", "Ge", "Ge", "Si", "Ge"], "positions_A": [[0.004, -0.017, 0.681], [1.989, -0.03, 2.094], [1.968, 1.989, 3.489], [-0.003, 2.0, 4.881], [-0.028, 0.01, 6.192], [1.994, -0.026, 7.542], [1.993, 2.025, 8.922], [-0.005, 1.999, 10.332], [-0.031, 4.015, 0.706], [1.994, 4.023, 2.1], [1.993, 5.999, 3.468], [-0.003, 5.989, 4.826], [0.025, 3.984, 6.198], [1.967, 4.021, 7.563], [1.989, 5.968, 8.911], [-0.005, 5.992, 10.27], [3.991, -0.014, 0.687], [6.001, -0.028, 2.093], [6.024, 2.025, 3.468], [4.0, 1.974, 4.861], [4.024, -0.016, 6.212], [5.997, -0.027, 7.54], [5.996, 1.967, 8.914], [3.999, 2.003, 10.327], [4.026, 4.01, 0.712], [5.997, 4.023, 2.1], [5.998, 5.968, 3.447], [4.0, 6.016, 4.803], [3.968, 4.011, 6.219], [6.023, 4.021, 7.562], [6.0, 6.02, 8.905], [3.999, 5.988, 10.265]]}}, "second_layer": {"material": "Si0.1875Ge0.8125", "cell": "one special quasirandom structure of 32 atoms", "unstrained_a_by_Vegards_law_A": 5.609, "mean_strain_in_plane_percent": 0.73, "strain_along_growth_axis_percent": -0.67, "mean_tensile_stress_in_plane_GPa": 1.2, "mean_bond_lengths_A": {"Ge–Ge": 2.45, "Si–Ge": 2.412, "Si–Si": 2.372}, "band_gap_eV": {"HSE06": 0.881, "HSE06 with spin–orbit coupling": 0.824}, "HSE06_valleys_above_conduction_edge_eV": {"Δ": [0.15, 0.15, 0.0], "L": [0.05, 0.06, 0.06, 0.05], "X": [0.27, 0.25, 0.14], "Γ": [0.44]}, "splitting_of_top_two_valence_bands_from_its_parents_under_this_strain_eV": 0.071, "small_cells_own_highest_level_above_the_valence_edge_eV": 0.003, "structure_before_relaxing": {"cell_A": [[7.99, 0.0, 0.0], [0.0, 7.99, 0.0], [0.0, 0.0, 11.141]], "symbols": ["Ge", "Ge", "Si", "Ge", "Si", "Ge", "Ge", "Ge", "Ge", "Ge", "Ge", "Ge", "Si", "Ge", "Ge", "Ge", "Ge", "Si", "Ge", "Ge", "Ge", "Ge", "Ge", "Ge", "Ge", "Ge", "Si", "Ge", "Ge", "Si", "Ge", "Ge"], "positions_A": [[0.0, 0.0, 0.696], [1.998, 0.0, 2.089], [1.998, 1.998, 3.482], [0.0, 1.998, 4.874], [0.0, 0.0, 6.267], [1.998, 0.0, 7.66], [1.998, 1.998, 9.052], [0.0, 1.998, 10.445], [0.0, 3.995, 0.696], [1.998, 3.995, 2.089], [1.998, 5.993, 3.482], [0.0, 5.993, 4.874], [0.0, 3.995, 6.267], [1.998, 3.995, 7.66], [1.998, 5.993, 9.052], [0.0, 5.993, 10.445], [3.995, 0.0, 0.696], [5.993, 0.0, 2.089], [5.993, 1.998, 3.482], [3.995, 1.998, 4.874], [3.995, 0.0, 6.267], [5.993, 0.0, 7.66], [5.993, 1.998, 9.052], [3.995, 1.998, 10.445], [3.995, 3.995, 0.696], [5.993, 3.995, 2.089], [5.993, 5.993, 3.482], [3.995, 5.993, 4.874], [3.995, 3.995, 6.267], [5.993, 3.995, 7.66], [5.993, 5.993, 9.052], [3.995, 5.993, 10.445]]}, "structure_after_relaxing": {"cell_A": [[7.99, 0.0, 0.0], [0.0, 7.99, 0.0], [0.0, 0.0, 11.143]], "symbols": ["Ge", "Ge", "Si", "Ge", "Si", "Ge", "Ge", "Ge", "Ge", "Ge", "Ge", "Ge", "Si", "Ge", "Ge", "Ge", "Ge", "Si", "Ge", "Ge", "Ge", "Ge", "Ge", "Ge", "Ge", "Ge", "Si", "Ge", "Ge", "Si", "Ge", "Ge"], "positions_A": [[-0.031, -0.001, 0.726], [1.993, 0.026, 2.118], [1.989, 2.001, 3.501], [0.019, 1.998, 4.898], [-0.001, 0.001, 6.255], [1.969, -0.005, 7.632], [1.989, 1.993, 9.048], [-0.013, 1.997, 10.454], [-0.0, 3.995, 0.709], [1.993, 3.968, 2.119], [1.988, 5.989, 3.502], [-0.036, 5.994, 4.898], [-0.029, 3.995, 6.27], [1.97, 4.0, 7.633], [1.99, 5.997, 9.048], [-0.004, 5.992, 10.453], [4.026, -0.001, 0.724], [5.997, -0.026, 2.117], [6.001, 1.971, 3.472], [3.976, 1.999, 4.852], [3.995, 0.001, 6.255], [6.021, 0.005, 7.632], [6.002, 2.025, 9.019], [4.008, 1.997, 10.44], [3.995, 3.995, 0.708], [5.997, 4.022, 2.118], [6.001, 6.019, 3.474], [4.029, 5.993, 4.852], [4.026, 3.995, 6.271], [6.02, 3.991, 7.632], [6.002, 5.966, 9.019], [4.0, 5.992, 10.44]]}}, "superlattice_before_relaxing": {"cell_A": [[7.99, 0.0, 0.0], [0.0, 7.99, 0.0], [0.0, 0.0, 33.242]], "symbols": ["Ge", "Ge", "Ge", "Si", "Si", "Ge", "Ge", "Ge", "Ge", "Ge", "Si", "Ge", "Si", "Si", "Si", "Ge", "Ge", "Ge", "Ge", "Ge", "Si", "Si", "Ge", "Ge", "Ge", "Si", "Si", "Ge", "Ge", "Ge", "Si", "Ge", "Ge", "Ge", "Ge", "Si", "Ge", "Ge", "Si", "Ge", "Ge", "Ge", "Ge", "Ge", "Ge", "Si", "Si", "Ge", "Ge", "Ge", "Si", "Ge", "Si", "Ge", "Ge", "Ge", "Ge", "Ge", "Ge", "Ge", "Si", "Ge", "Ge", "Ge", "Ge", "Si", "Ge", "Ge", "Ge", "Ge", "Ge", "Ge", "Ge", "Ge", "Si", "Ge", "Ge", "Si", "Ge", "Ge", "Ge", "Ge", "Si", "Ge", "Ge", "Ge", "Ge", "Ge", "Ge", "Si", "Ge", "Ge", "Ge", "Ge", "Si", "Ge"], "positions_A": [[0.004, 7.973, 0.681], [1.989, 7.961, 2.094], [1.968, 1.989, 3.489], [7.987, 2.0, 4.881], [7.962, 0.01, 6.192], [1.994, 7.964, 7.542], [1.993, 2.025, 8.922], [7.985, 1.999, 10.332], [7.959, 4.015, 0.706], [1.994, 4.023, 2.1], [1.993, 5.999, 3.468], [7.987, 5.989, 4.826], [0.025, 3.984, 6.198], [1.967, 4.021, 7.563], [1.989, 5.968, 8.911], [7.986, 5.992, 10.27], [3.991, 7.977, 0.687], [6.001, 7.962, 2.093], [6.024, 2.025, 3.468], [4.0, 1.974, 4.861], [4.024, 7.974, 6.212], [5.997, 7.963, 7.54], [5.996, 1.967, 8.914], [3.999, 2.003, 10.327], [4.026, 4.01, 0.712], [5.997, 4.023, 2.1], [5.998, 5.968, 3.447], [4.0, 6.016, 4.803], [3.968, 4.011, 6.219], [6.023, 4.021, 7.562], [6.0, 6.02, 8.905], [3.999, 5.988, 10.265], [0.004, 7.973, 11.699], [1.989, 7.961, 13.112], [1.968, 1.989, 14.507], [7.987, 2.0, 15.899], [7.959, 4.015, 11.724], [1.994, 4.023, 13.119], [1.993, 5.999, 14.486], [7.987, 5.989, 15.844], [3.991, 7.977, 11.705], [6.001, 7.962, 13.111], [6.024, 2.025, 14.486], [4.0, 1.974, 15.879], [4.026, 4.01, 11.73], [5.997, 4.023, 13.118], [5.998, 5.968, 14.465], [4.0, 6.016, 15.821], [7.959, 7.989, 17.253], [1.993, 0.026, 18.645], [1.989, 2.001, 20.028], [0.019, 1.998, 21.425], [7.989, 0.001, 22.782], [1.969, 7.986, 24.159], [1.989, 1.993, 25.575], [7.977, 1.997, 26.981], [7.99, 3.995, 17.236], [1.993, 3.968, 18.646], [1.988, 5.989, 20.029], [7.955, 5.994, 21.425], [7.961, 3.995, 22.798], [1.97, 4.0, 24.16], [1.99, 5.997, 25.575], [7.987, 5.992, 26.98], [4.026, 7.989, 17.251], [5.997, 7.965, 18.644], [6.001, 1.971, 19.999], [3.976, 1.999, 21.379], [3.995, 0.001, 22.782], [6.021, 0.005, 24.159], [6.002, 2.025, 25.546], [4.008, 1.997, 26.967], [3.995, 3.995, 17.235], [5.997, 4.022, 18.645], [6.001, 6.019, 20.001], [4.029, 5.993, 21.379], [4.026, 3.995, 22.798], [6.02, 3.991, 24.159], [6.002, 5.966, 25.546], [4.0, 5.992, 26.967], [7.959, 7.989, 28.396], [1.993, 0.026, 29.788], [1.989, 2.001, 31.171], [0.019, 1.998, 32.568], [7.99, 3.995, 28.38], [1.993, 3.968, 29.789], [1.988, 5.989, 31.172], [7.955, 5.994, 32.568], [4.026, 7.989, 28.394], [5.997, 7.965, 29.787], [6.001, 1.971, 31.142], [3.976, 1.999, 32.522], [3.995, 3.995, 28.378], [5.997, 4.022, 29.788], [6.001, 6.019, 31.144], [4.029, 5.993, 32.522]]}, "superlattice_after_relaxing": {"cell_A": [[7.99, 0.0, 0.0], [0.0, 7.99, 0.0], [0.0, 0.0, 33.242]], "symbols": ["Ge", "Ge", "Ge", "Si", "Si", "Ge", "Ge", "Ge", "Ge", "Ge", "Si", "Ge", "Si", "Si", "Si", "Ge", "Ge", "Ge", "Ge", "Ge", "Si", "Si", "Ge", "Ge", "Ge", "Si", "Si", "Ge", "Ge", "Ge", "Si", "Ge", "Ge", "Ge", "Ge", "Si", "Ge", "Ge", "Si", "Ge", "Ge", "Ge", "Ge", "Ge", "Ge", "Si", "Si", "Ge", "Ge", "Ge", "Si", "Ge", "Si", "Ge", "Ge", "Ge", "Ge", "Ge", "Ge", "Ge", "Si", "Ge", "Ge", "Ge", "Ge", "Si", "Ge", "Ge", "Ge", "Ge", "Ge", "Ge", "Ge", "Ge", "Si", "Ge", "Ge", "Si", "Ge", "Ge", "Ge", "Ge", "Si", "Ge", "Ge", "Ge", "Ge", "Ge", "Ge", "Si", "Ge", "Ge", "Ge", "Ge", "Si", "Ge"], "positions_A": [[-0.002, 7.984, 0.691], [1.988, 7.963, 2.104], [1.966, 1.989, 3.502], [7.989, 2.001, 4.894], [7.962, 0.008, 6.196], [1.993, 7.962, 7.542], [1.992, 2.026, 8.919], [7.985, 1.999, 10.332], [7.959, 4.006, 0.717], [1.995, 4.022, 2.113], [1.993, 6.0, 3.475], [7.986, 5.988, 4.83], [0.025, 3.986, 6.203], [1.966, 4.023, 7.565], [1.988, 5.968, 8.909], [7.987, 5.994, 10.267], [3.997, 7.99, 0.709], [6.003, 7.976, 2.113], [6.026, 2.028, 3.491], [3.999, 1.975, 4.872], [4.024, 7.973, 6.216], [5.997, 7.962, 7.541], [5.995, 1.966, 8.913], [3.998, 2.004, 10.324], [4.027, 4.0, 0.725], [5.997, 4.012, 2.113], [5.999, 5.967, 3.447], [4.001, 6.017, 4.806], [3.967, 4.013, 6.224], [6.023, 4.022, 7.564], [6.0, 6.021, 8.904], [3.997, 5.988, 10.259], [0.005, 7.972, 11.699], [1.993, 7.96, 13.113], [1.97, 1.991, 14.507], [7.974, 1.995, 15.865], [7.958, 4.016, 11.721], [1.994, 4.023, 13.114], [1.999, 5.995, 14.484], [7.987, 5.991, 15.823], [3.989, 7.975, 11.698], [5.996, 7.959, 13.102], [6.019, 2.024, 14.464], [4.01, 1.993, 15.872], [4.025, 4.012, 11.724], [5.994, 4.027, 13.111], [5.991, 5.969, 14.461], [3.998, 5.994, 15.831], [7.958, 8.006, 17.24], [1.985, 0.024, 18.653], [1.986, 2.0, 20.031], [0.019, 1.997, 21.43], [7.99, 0.0, 22.784], [1.969, 7.985, 24.157], [1.989, 1.993, 25.572], [7.978, 1.996, 26.979], [7.989, 3.975, 17.224], [1.986, 3.968, 18.651], [1.983, 5.987, 20.033], [7.955, 5.994, 21.433], [7.961, 3.994, 22.799], [1.97, 3.999, 24.158], [1.989, 5.997, 25.573], [7.987, 5.993, 26.98], [4.027, 7.98, 17.277], [6.005, 7.962, 18.651], [6.004, 1.97, 20.002], [3.976, 1.998, 21.377], [3.996, -0.0, 22.779], [6.021, 0.005, 24.156], [6.004, 2.026, 25.541], [4.01, 1.996, 26.96], [3.995, 4.001, 17.257], [6.003, 4.023, 18.65], [6.008, 6.018, 20.006], [4.03, 5.993, 21.375], [4.027, 3.996, 22.796], [6.021, 3.991, 24.156], [6.004, 5.966, 25.542], [4.001, 5.993, 26.961], [7.959, 7.99, 28.398], [2.0, 0.029, 29.784], [2.001, 2.002, 31.17], [0.019, 2.002, 32.539], [7.991, 3.994, 28.38], [2.001, 3.966, 29.783], [2.002, 5.989, 31.16], [7.955, 5.992, 32.522], [4.027, 7.991, 28.386], [5.991, 7.967, 29.782], [5.991, 1.971, 31.139], [3.978, 2.0, 32.543], [3.996, 3.994, 28.368], [5.991, 4.021, 29.782], [5.988, 6.019, 31.131], [4.031, 5.995, 32.536]]}, "run_times": ["r²SCAN+rVV10 relaxation of a strained layer in VASP, 2 runs (32 atoms): 1,365 to 1,752 s each on 16 vCPUs (AMD EPYC).", "r²SCAN and HSE06 levels of a strained layer in VASP, 2 runs (32 atoms): 2,343 to 2,561 s each on 16 vCPUs (AMD EPYC, Intel Xeon).", "r²SCAN levels of a strained layer, without and with spin–orbit coupling, in VASP, 2 runs (32 atoms): 534 to 821 s each on 16 vCPUs (AMD EPYC, Intel Xeon).", "r²SCAN relaxation of the superlattice in VASP (96 atoms): 715 s on 60 vCPUs (AMD EPYC)."]}